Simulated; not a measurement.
{"formula": "Mg2HfPd8", "space_group": "C2/m", "property": "Bader charges", "method": {"name": "r²SCAN, with Bader's analysis of the density", "program": "our DFT code", "known_error": "In our tests on over 100 crystals, our DFT code's and VASP's mean charges of an element differed by 0.01 e in the median, and by about 0.3 e at most, in perchlorates, where our DFT code's match a calculation with all the electrons."}, "notes": ["Sites are numbered by element in the order of the structure's list, and are given only where an element's atoms differ by 0.05 e or more.", "A Bader charge is not an oxidation state: in a salt it's usually smaller, and in an alloy it also counts how the atoms share the space.", "Our own script averages the atoms' charges, and gives any maximum of the density on a bond between two like atoms of a non-metal or metalloid to those atoms.", "Electrons between the atoms, as in an electride, count as an atom's unless the density has a maximum there.", "The values leave out spin–orbit coupling."], "structure": {"cell": {"a": 14.185, "b": 4.028, "c": 6.264, "beta": 106.47}, "sites": [["Mg", "4i", 0.2776, 0, 0.3473], ["Hf", "2a", 0, 0, 0], ["Pd", "4i", 0.0941, 0, 0.456], ["Pd", "4i", 0.1799, 0, 0.915], ["Pd", "4i", 0.3613, 0, 0.8162], ["Pd", "4i", 0.4583, 0, 0.274]], "relaxed_in": "r²SCAN", "starting_structure": "a calculated one from the Alexandria database"}, "values": {"mean_charges_e": {"Mg": 1.59, "Hf": 1.87, "Pd": -0.63}, "charges_of_unlike_sites_e": {"Pd1": -0.69, "Pd2": -0.63, "Pd3": -0.73, "Pd4": -0.47}, "mean_basin_volumes_Å3": {"Mg": 5.6, "Hf": 12.3, "Pd": 18.5}}, "ground_state": {"method": "r²SCAN", "program": "our DFT code", "energy_above_hull_meV_per_atom": 55, "magnetic_order": "none"}, "run_times": {"this_property": ["Our DFT code, r²SCAN single point with Bader charges (11 atoms, 576 k-points): 21 s on 16 vCPUs (AMD EPYC)."]}}